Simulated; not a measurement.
{"formula": "EuB6", "space_group": "Pm-3m", "property": "the elastic constants, and the bulk, shear and Young's moduli, in a hybrid", "method": {"name": "small strains in a hybrid, starting from the crystal as relaxed in r²SCAN0", "program": "dft", "run_in": "r²SCAN0", "as_run": ["The DFT code strained the relaxed crystal in r²SCAN0. Its stresses aren't corrected for its coarse k-mesh, since r²SCAN may not hold this insulator's state."], "in_general": "The crystal is strained slightly along each independent direction, in the hybrid that relaxed it and its own magnetic order. Each cell's atoms are relaxed on a coarse k-mesh, and r²SCAN's change of stress on a fine one corrects for that, except in a magnetic or correlated insulator, or where a strain nearly closes r²SCAN's gap. The moduli are Hill's means at 0 K. The DFT code relaxes the crystal and each strained cell's atoms, and gives the stresses. Our own scripts combine them and fit the constants."}, "caution": "Some of these results are doubtful; see the notes after them.", "values": {"bulk_modulus_in_GPa": 158, "shear_modulus_in_GPa": 124, "Young's_modulus_in_GPa": 294}, "structure": {"cell": {"a": 4.166}, "sites": [["Eu", "1a", 0, 0, 0], ["B", "6f", 0.2034, 0.5, 0.5]], "relaxed_in": "r²SCAN0", "starting_structure": "a measured one from the Crystallography Open Database"}, "notes_on_the_results": {"notes": ["The DFT code strained the relaxed crystal in r²SCAN0. Its stresses aren't corrected for its coarse k-mesh, since r²SCAN may not hold this insulator's state.", "Elastic constants in GPa (atoms relaxed under strains of about 1%): C₁₁ = 456, C₁₂ = 9.4, C₄₄ = 81.5.", "A polycrystal, by Hill's mean: bulk modulus 158 GPa, shear modulus 124 GPa, Young's modulus 294 GPa, Poisson's ratio 0.19."]}, "run_times": {"this_calculation": ["r²SCAN0 relaxation in a fixed cell for the elastic constants, 3 runs (7 atoms, 256 k-points, spin-polarised): from 53 s (1 step) to 3.8 min (5 steps) on 16 vCPUs (Intel Xeon), summing to 7.9 min."]}}